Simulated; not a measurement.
{"formula": "Rb2CoTe2", "space_group": "Ibam", "property": "effective masses", "method": {"name": "r²SCAN+rVV10 without spin–orbit coupling or phonons, as the bare bands' conductivity masses, averaged over each edge's carriers at 300 K", "program": "The DFT code and BoltzTraP2 26.3.1"}, "notes": ["A carrier's mass is the harmonic mean over directions.", "The distance to the next band is the least at one k-point, among the states within 0.1 eV of the edge.", "Spin–orbit coupling on its heavy atoms can change the masses markedly.", "The moments are held in their order, which a real crystal may have lost at 300 K. Another order, even of nearly the same energy, can halve or double a heavy mass.", "Values are capped at 50 mₑ. A heavier mass is only rough, and the interpolation's noise can make it far too light.", "Coordinates of k are in the reciprocal axes of the conventional cell.", "The remaining notes are on the crystal's structure and ground state.", "Without a U, the gap in r²SCAN+rVV10 of a compound with moments on an open d shell can be several times too narrow.", "r²SCAN+rVV10 can choose the wrong magnetic order, or give one to a crystal that really has none.", "r²SCAN puts the magnetic metals Cr, Fe and Co too low in energy beside many of their compounds, so this crystal's energy above the hull may be too high."], "caution": "Some of these results are doubtful; see the notes after them.", "structure": {"cell": {"a": 7.477, "b": 14.438, "c": 6.886}, "sites": [["Rb", "8j", 0.1733, 0.3562, 0], ["Co", "4a", 0, 0, 0.25], ["Te", "8j", 0.1806, 0.1012, 0]], "relaxed_in": "r²SCAN+rVV10", "starting_structure": "a calculated one from the Alexandria database"}, "values": {"electron_mass_mₑ": 9.3, "electron_masses_by_direction_mₑ": {"along c": 3.4, "along a": "over 50", "along b": "over 50"}, "electron_density_of_states_mass_mₑ": 14, "effective_density_of_conduction_states_at_300_K_per_cm3": 1.3e+21, "conduction_bottom_at": "zone-boundary point k = (0.5, 0.5, 0.5)", "distance_to_the_next_conduction_band_of_its_spin_eV": 0.03, "hole_mass_mₑ": 3.4, "hole_masses_by_direction_mₑ": {"along c": 1.2, "along a": 25, "along b": "over 50"}, "hole_density_of_states_mass_mₑ": 7.9, "effective_density_of_valence_states_at_300_K_per_cm3": 5.6e+20, "valence_top_at": "zone-boundary point k = (0.5, 0, 0.5)", "distance_to_the_next_valence_band_of_its_spin_eV": 0.01}, "ground_state": {"method": "r²SCAN+rVV10", "program": "dft", "energy_above_hull_meV_per_atom": 32, "magnetic_order": "antiferromagnetic"}, "notes_on_the_results": {"notes": ["The conduction band comes within 0.02 eV of its bottom at the zone-boundary point k = (0.5, 0, 0.5) too.", "Electrons, whose edge lies at the zone-boundary point k = (0.5, 0.5, 0.5): 3.43 mₑ along c, 60 along a and 78 along b, with a harmonic mean of 9.34. Their band comes within 0.02 eV of that edge at the zone-boundary point k = (0.5, 0, 0.5), where the gap counts as direct. Their density-of-states mass, with all bands and valleys, is 14.0 mₑ. At the edge's own wavevector, the next band of its spin lies 0.09 eV higher. Among the states within 0.1 eV of the edge, that vertical distance falls to about 0.03 eV.", "Holes, whose edge lies at the zone-boundary point k = (0.5, 0, 0.5): 1.19 mₑ along c, 24.6 along a and 100 along b, with a harmonic mean of 3.37. Their density-of-states mass, with all bands and valleys, is 7.90 mₑ. At the edge's own wavevector, the next band of its spin lies 0.06 eV lower. Among the states within 0.1 eV of the edge, that vertical distance falls to about 0.01 eV.", "HSE06 puts the conduction bottom at zone-boundary point k = (0, 0.5, 0.5), so the electrons' masses may differ from these.", "HSE06 puts the valence top at zone-boundary point k = (0, 0.5, 0.5), so the holes' masses may differ from these.", "The gap of these bands, 1.47 eV, is well under HSE06's, 2.82, but HSE06 can overstate the gaps of such compounds, so either may be the nearer."], "on_the_method": {"known_error": "We have no test on magnets or on bands as narrow as its electrons' and holes', whose masses depend strongly on the functional, and whose real carriers often hop as small polarons."}}, "run_times": {"this_property": ["r²SCAN+rVV10 single point with band energies, 6 runs (10 atoms, 120 k-points, spin-polarised): from 11 s (bands at 32 k-points) to 2.2 min (bands at 320 k-points) on 16 vCPUs, summing to 6.0 min.", "BoltzTraP2, band interpolation and Boltzmann transport (10 atoms, 14 bands, 467 irreducible k-points): 7 s on 4 vCPUs (Intel Xeon).", "Together these used 96 vCPU-minutes."]}}